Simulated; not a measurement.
{"material": "amorphous Zr₀.₈Ta₀.₂O₂.₁ on Si₃Ge", "family": "amorphous insulators on silicon, germanium and other cubic channels", "design": {"channel": "Si3Ge", "host": "Zr", "guest": "Ta", "share": 0.2, "nitrogen": 0}, "what": "one cell of amorphous Zr₀.₈Ta₀.₂O₂.₁", "formula": "Ta6Zr24O63", "method": "Quenched from the melt with the learned potential PET-MAD, which also gave the vibrations, and relaxed with its cell in r²SCAN (our DFT code). The gap with vibrations is from one snapshot, so its difference from the gap at rest is noisy. A gap is at Γ. It passes over one filled level for every 20 anions, and up to as many empty ones that are spread over fewer than ten atoms. The optical permittivity is from r²SCAN in VASP.", "check_against_measurements": {"summary": "This method failed its check, against internal photoemission from one group on 12 channels and photoemission from seven groups on silicon. Between channels, a change in the insulator's conduction edge over the channel's valence edge was 0.68 eV off (root mean square), where 0.5 was allowed and predicting no change gives 0.70. A change of insulator was 0.69 eV off for electrons, against 0.64, and 0.87 for holes, against 0.92. Without silica, both were about twice as far off as predicting no change. Against internal photoemission, the conduction edges of insulators other than silica lay 0.5 eV too low on silicon, on average, and 0.5 eV too high on germanium. Barriers for holes were 0.7 eV too high on average, and Al₂O₃'s and HfO₂'s on silicon 0.9 to 2.3 eV too high. Nine of the alloy channels weren't compared, SiGe among them. The channel's gap, which the barrier for electrons subtracts, is unchecked, as are the density, the permittivity and the bonds.", "properties": {}}, "caveats": ["By our own rule, a cell is partly crystallised if its cations' strongest Bragg peak is over half a perfect crystal's. Glassy ones have 0.15 to 0.4 of it, and some lie between.", "The hybrid's gaps of these glasses can miss those of real films by about 2 eV either way. Silica's is 9.9 eV against a measured 8.9 (Afanas'ev and Stesmans, 2000)."], "quench_ps": 14.1, "partly_crystallised": false, "density_g_cm3": 5.751, "optical_permittivity_zz": 4.386, "gap_ev": {"r2scan": 4.209, "hse06": 5.303, "dielectric_dependent_pbe0": 5.862, "dielectric_dependent_pbe0_with_vibrations": 5.489}, "cations": {"Ta": {"anions_around": 5.833, "median_bond_angstrom": 1.966}, "Zr": {"anions_around": 6.333, "median_bond_angstrom": 2.131}}, "largest_force_left_ev_angstrom": 0.041, "structure_from_learned_potential": {"lattice_angstrom": [[10.746, 0.0, 0.0], [0.0, 10.746, 0.0], [0.0, 0.0, 10.746]], "sites_fractional": [["Zr", 0.4338, 0.4652, 0.7127], ["O", 0.323, 0.3854, 0.5474], ["Zr", 0.6592, 0.1305, 0.1235], ["Zr", 0.5996, 0.8295, 0.21], ["O", 0.2483, 0.1692, 0.9043], ["Ta", 0.8776, 0.7585, 0.7788], ["Zr", 0.3847, 0.827, 0.504], ["Zr", 0.7387, 0.4683, 0.7137], ["O", 0.8808, 0.4824, 0.3047], ["Ta", 0.1907, 0.2585, 0.5383], ["O", 0.1049, 0.3976, 0.4483], ["O", 0.8025, 0.35, 0.8968], ["Zr", 0.6024, 0.6367, 0.9578], ["O", 0.3649, 0.9614, 0.9036], ["O", 0.2168, 0.7855, 0.9721], ["O", 0.584, 0.4753, 0.5997], ["O", 0.6112, 0.2711, 0.2336], ["Zr", 0.3244, 0.7956, 0.8039], ["O", 0.1058, 0.4651, 0.9491], ["O", 0.5789, 0.5085, 0.0989], ["Zr", 0.2056, 0.3064, 0.0321], ["O", 0.2321, 0.8154, 0.6252], ["Ta", 0.355, 0.089, 0.2742], ["O", 0.3683, 0.3762, 0.079], ["O", 0.9488, 0.8132, 0.6297], ["O", 0.7412, 0.9679, 0.2006], ["O", 0.7835, 0.067, 0.9789], ["O", 0.1957, 0.1604, 0.384], ["Zr", 0.8745, 0.9223, 0.0724], ["Zr", 0.0356, 0.1066, 0.295], ["O", 0.9629, 0.6827, 0.393], ["Ta", 0.9303, 0.3645, 0.0331], ["O", 0.0199, 0.0249, 0.1235], ["Zr", 0.8376, 0.1809, 0.5697], ["O", 0.488, 0.7234, 0.8353], ["O", 0.1841, 0.6146, 0.1504], ["Zr", 0.2097, 0.9918, 0.0085], ["Zr", 0.0692, 0.6614, 0.0152], ["O", 0.2887, 0.5803, 0.774], ["Zr", 0.6272, 0.9384, 0.6515], ["O", 0.4322, 0.9317, 0.6739], ["O", 0.0288, 0.172, 0.5773], ["O", 0.1115, 0.5982, 0.5685], ["O", 0.3716, 0.5239, 0.2917], ["O", 0.5945, 0.2108, 0.9737], ["O", 0.4635, 0.7688, 0.327], ["O", 0.48, 0.7439, 0.0886], ["O", 0.7287, 0.7491, 0.0814], ["O", 0.236, 0.7329, 0.3885], ["O", 0.9352, 0.8306, 0.9249], ["Zr", 0.1133, 0.5061, 0.752], ["Ta", 0.4832, 0.4103, 0.2101], ["O", 0.0599, 0.3189, 0.1536], ["O", 0.7379, 0.8647, 0.775], ["Zr", 0.6043, 0.6159, 0.4706], ["O", 0.0217, 0.2444, 0.9318], ["O", 0.908, 0.5425, 0.0677], ["O", 0.7113, 0.2762, 0.6912], ["O", 0.8198, 0.2739, 0.1367], ["O", 0.8759, 0.1781, 0.3631], ["O", 0.5783, 0.4891, 0.8367], ["O", 0.3786, 0.9957, 0.42], ["Zr", 0.9439, 0.5173, 0.4951], ["O", 0.5764, 0.7969, 0.5384], ["O", 0.1077, 0.9848, 0.8497], ["O", 0.2738, 0.9187, 0.1868], ["O", 0.9763, 0.7709, 0.1515], ["O", 0.2583, 0.1274, 0.6462], ["O", 0.2367, 0.141, 0.1399], ["O", 0.4016, 0.2522, 0.2968], ["O", 0.5067, 0.0262, 0.1896], ["O", 0.0313, 0.6586, 0.8217], ["Zr", 0.0768, 0.8009, 0.4938], ["Zr", 0.7662, 0.3407, 0.3195], ["O", 0.4062, 0.6205, 0.5382], ["O", 0.7181, 0.0469, 0.5354], ["O", 0.8755, 0.1223, 0.7562], ["Zr", 0.3155, 0.7363, 0.1954], ["O", 0.7691, 0.6251, 0.8333], ["Zr", 0.2602, 0.539, 0.4455], ["Zr", 0.8549, 0.6538, 0.2285], ["O", 0.0413, 0.9526, 0.3917], ["Ta", 0.7231, 0.1881, 0.8494], ["O", 0.7739, 0.603, 0.5637], ["O", 0.7044, 0.7151, 0.3234], ["O", 0.146, 0.3257, 0.712], ["O", 0.4224, 0.2944, 0.7676], ["Zr", 0.0712, 0.1471, 0.7771], ["O", 0.8144, 0.36, 0.5015], ["O", 0.9333, 0.467, 0.684], ["O", 0.6155, 0.4703, 0.345], ["Zr", 0.3935, 0.1123, 0.7788], ["O", 0.59, 0.0866, 0.7715]]}, "structure_after_r2scan": {"lattice_angstrom": [[10.796, 0.024, -0.06], [0.024, 10.662, 0.146], [-0.06, 0.146, 10.746]], "sites_fractional": [["Zr", 0.4339, 0.4662, 0.7046], ["O", 0.3217, 0.382, 0.5406], ["Zr", 0.6642, 0.133, 0.1261], ["Zr", 0.5989, 0.8285, 0.2076], ["O", 0.2471, 0.1708, 0.9058], ["Ta", 0.8814, 0.7544, 0.778], ["Zr", 0.3835, 0.823, 0.5069], ["Zr", 0.7376, 0.469, 0.7097], ["O", 0.8814, 0.4841, 0.3061], ["Ta", 0.1888, 0.2575, 0.5358], ["O", 0.1028, 0.4004, 0.4442], ["O", 0.7994, 0.3502, 0.896], ["Zr", 0.6046, 0.6342, 0.9571], ["O", 0.3618, 0.9607, 0.9057], ["O", 0.2218, 0.7822, 0.982], ["O", 0.5833, 0.4716, 0.5931], ["O", 0.6128, 0.2681, 0.239], ["Zr", 0.3232, 0.7943, 0.8067], ["O", 0.1043, 0.4675, 0.9532], ["O", 0.5785, 0.4999, 0.0919], ["Zr", 0.203, 0.3061, 0.033], ["O", 0.2313, 0.8145, 0.6253], ["Ta", 0.3575, 0.084, 0.2728], ["O", 0.3608, 0.3824, 0.082], ["O", 0.9481, 0.8099, 0.6255], ["O", 0.7436, 0.9642, 0.1968], ["O", 0.7863, 0.0714, 0.9795], ["O", 0.1951, 0.1653, 0.3833], ["Zr", 0.876, 0.9222, 0.0686], ["Zr", 0.0365, 0.1153, 0.2871], ["O", 0.9631, 0.6846, 0.3932], ["Ta", 0.9282, 0.3661, 0.0301], ["O", 0.0202, 0.0243, 0.1218], ["Zr", 0.8364, 0.1774, 0.5711], ["O", 0.4902, 0.731, 0.8382], ["O", 0.1796, 0.6125, 0.1614], ["Zr", 0.2094, 0.9908, 0.0113], ["Zr", 0.0691, 0.6616, 0.0188], ["O", 0.293, 0.5809, 0.7754], ["Zr", 0.6238, 0.9341, 0.6567], ["O", 0.4288, 0.9304, 0.6761], ["O", 0.0281, 0.175, 0.5804], ["O", 0.1143, 0.5963, 0.5673], ["O", 0.3765, 0.5282, 0.2899], ["O", 0.5947, 0.212, 0.9746], ["O", 0.4668, 0.7669, 0.3298], ["O", 0.4812, 0.738, 0.0905], ["O", 0.7281, 0.7471, 0.0805], ["O", 0.2362, 0.7342, 0.3876], ["O", 0.9345, 0.8207, 0.9292], ["Zr", 0.1166, 0.5103, 0.7517], ["Ta", 0.4824, 0.408, 0.2112], ["O", 0.0545, 0.309, 0.1551], ["O", 0.7457, 0.8669, 0.7769], ["Zr", 0.6, 0.617, 0.4644], ["O", 0.0215, 0.2501, 0.9296], ["O", 0.9085, 0.5432, 0.0674], ["O", 0.7089, 0.2758, 0.6887], ["O", 0.8162, 0.2786, 0.1362], ["O", 0.8763, 0.1773, 0.3628], ["O", 0.5779, 0.4949, 0.8279], ["O", 0.3769, 0.9947, 0.4227], ["Zr", 0.943, 0.5193, 0.4965], ["O", 0.573, 0.7922, 0.5457], ["O", 0.1027, 0.9851, 0.8559], ["O", 0.2823, 0.9176, 0.1875], ["O", 0.978, 0.771, 0.1537], ["O", 0.2547, 0.1273, 0.6505], ["O", 0.2338, 0.1394, 0.1424], ["O", 0.4032, 0.2499, 0.2916], ["O", 0.5097, 0.0278, 0.192], ["O", 0.0432, 0.6667, 0.8216], ["Zr", 0.0774, 0.8033, 0.4921], ["Zr", 0.7674, 0.3416, 0.3204], ["O", 0.4015, 0.616, 0.5368], ["O", 0.7137, 0.0453, 0.5409], ["O", 0.8756, 0.1257, 0.7582], ["Zr", 0.3178, 0.7304, 0.194], ["O", 0.7721, 0.6227, 0.8319], ["Zr", 0.2546, 0.5379, 0.4382], ["Zr", 0.8548, 0.6562, 0.2292], ["O", 0.0468, 0.9575, 0.3882], ["Ta", 0.7195, 0.1883, 0.8485], ["O", 0.7706, 0.602, 0.5577], ["O", 0.7057, 0.7171, 0.3234], ["O", 0.1465, 0.3308, 0.7099], ["O", 0.4241, 0.2936, 0.7644], ["Zr", 0.0712, 0.151, 0.7786], ["O", 0.8177, 0.3594, 0.5031], ["O", 0.9332, 0.4766, 0.6877], ["O", 0.616, 0.4716, 0.3399], ["Zr", 0.3931, 0.1113, 0.7799], ["O", 0.5886, 0.0823, 0.7752]]}, "run_times": ["r²SCAN and HSE06 on the channel's crystal in our DFT code (8 atoms): 120 s on 16 vCPUs (Intel Xeon).", "melt, quench and vibrations of the glass with PET-MAD, 6 runs (93 atoms): 1,764 to 1,951 s each on 4 vCPUs (AMD EPYC).", "r²SCAN relaxation of the glass in our DFT code, 6 runs (93 atoms): 109 to 373 s each on 16 vCPUs (AMD EPYC, Intel Xeon).", "levels of the glass in our DFT code, once with HSE06 and twice with dielectric-dependent PBE0, 6 runs (93 atoms): 173 to 375 s each on 16 vCPUs (AMD EPYC).", "melt and quench of the insulator on the channel with PET-MAD, 10 runs (228 atoms): 988 to 1,588 s each on 16 vCPUs (AMD EPYC, Intel Xeon).", "r²SCAN relaxation of the stack in our DFT code, 10 runs (228 atoms): 151 to 380 s each on 16 vCPUs (AMD EPYC, Intel Xeon)."]}